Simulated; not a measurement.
{"formula": "CuAu8Al2", "space_group": "P-1", "property": "plasma frequency and Fermi velocity", "method": {"name": "r²SCAN", "program": "The DFT code and BoltzTraP2 26.3.1", "known_error": "In our tests on 28 metals, its plasma frequencies missed the measured ones by 13% in the median and were mostly too high, most of all in the magnets Fe and FeSn, at 1.7 and 2.6 times the measured."}, "notes": ["BoltzTraP2 interpolated the bands from 12901 irreducible k-points. The sums over the Fermi surface are at 300 K, without spin–orbit coupling. The plasma frequency is Drude's, unscreened. All electrons are taken to have one mean free path λ, which isn't calculated. Correlations that make electrons heavier are left out."], "structure": {"cell": {"a": 4.827, "b": 5.98, "c": 7.419, "alpha": 109.3, "beta": 108.28, "gamma": 95.88}, "sites": [["Cu", "1a", 0, 0, 0], ["Au", "2i", 0.1747, 0.9552, 0.373], ["Au", "2i", 0.2175, 0.436, 0.33], ["Au", "2i", 0.2919, 0.6452, 0.0403], ["Au", "2i", 0.3707, 0.8654, 0.767], ["Al", "2i", 0.2616, 0.3753, 0.6727]], "relaxed_in": "r²SCAN", "starting_structure": "a calculated one from the Alexandria database"}, "values": {"plasma_frequency_eV": 5.64, "rms_fermi_velocity_1e5_m_per_s": 8.93, "resistivity_times_mean_free_path_1e-16_ohm_m2": 14.6, "lowest_plasma_frequency_eV": 5.27, "highest_plasma_frequency_eV": 6.01, "resistivity_times_mean_free_path_along_best_axis_1e-16_ohm_m2": 13.2, "resistivity_times_mean_free_path_along_worst_axis_1e-16_ohm_m2": 16.0}, "ground_state": {"method": "r²SCAN", "program": "dft", "energy_above_hull_meV_per_atom": 31, "magnetic_order": "none"}, "notes_on_the_results": {"notes": ["The plasma frequency is 6.01 eV at 20° from [1−10], 5.62 at 17° from [11−1] and 5.27 at 18° from the normal to the ab plane, with a root mean square of 5.64. On their own k-mesh, these sums have 0.26 states per eV and atom at the Fermi level.", "The resistivity times λ is 13.2 × 10⁻¹⁶ Ω m² at 17° from [1−10], 15.0 at 16° from [110] and 16.0 at 15° from the normal to the ab plane, with a harmonic mean of 14.6."]}, "run_times": {"this_property": ["r²SCAN single point with band energies, 26 runs (11 atoms, 240 k-points): from 19 s (bands at 212 k-points) to 58 s (bands at 918 k-points) on 16 vCPUs, summing to 16 min.", "BoltzTraP2, band interpolation and Boltzmann transport, 3 runs (11 atoms): from 12 s (5 bands, 212 irreducible k-points) to 26 s (6 bands, 1,639 irreducible k-points) on 4 vCPUs (AMD EPYC), summing to 54 s.", "BoltzTraP2, band interpolation and Boltzmann transport, 2 runs (11 atoms, 6 bands): 2.2 min (4,591 irreducible k-points) and 7.3 min (12,901 irreducible k-points) on 32 vCPUs (AMD EPYC).", "Together these used 9.3 vCPU-hours."]}}